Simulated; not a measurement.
{"formula": "NaPrO2", "space_group": "I4_1/amd", "property": "orbital make-up of the electronic states", "method": {"name": "r²SCAN, with Löwdin's projections of the states", "program": "our DFT code", "known_error": "In our tests on 61 crystals, our DFT code and VASP agreed within 0.05 eV on a centre and 1 point on a share nine times in ten, but another choice of orbitals often changes a share by 10 to 60% of itself, and typically moves a centre by 0.1 eV, or by 0.3 for an early metal's d and 0.7 for a metal's p."}, "notes": ["Our DFT code projects the states on free atoms' orbitals, made orthogonal by Löwdin's method, and our own script averages over energy, so counts and shares are approximate.", "A shell's centre is the mean energy of the middle 80% of its filled states, over all its element's atoms, and its marks are the means around their 10% and 90% points. Its count includes its share of the bonds, so a formally empty shell has one too.", "What a shell has below the lowest energy that is counted, as in the 2s bands of N, O and F, is left out, so its count can be short.", "Energies are from the valence-band top, and states are counted down to −12 eV. A shell may have gaps between its marks, so its centre is a mean and needn't be a level. Weight in a distant band can pull a mark far out, and the centre too.", "The shares of the highest filled and the lowest empty state are means over any states that are degenerate with them. Those within 0.3 eV can differ, since a flatter band nearby can outweigh that state.", "The d shell of Pr is wide enough to take in part of the neighbours' states, so its weight in the filled states can be too high.", "The remaining notes are on the crystal's structure and ground state.", "Pr is calculated as trivalent, with its 4f electrons held in the core, so their moment and levels are left out. Its PAW file is pslibrary's, regenerated with an added f projector that was set by agreement with VASP.", "Pr's filled 4f level can really lie above the anions' bands, and narrow the gap greatly.", "The gap in r²SCAN is usually too narrow, unless a real 4f level lies inside it."], "caution": "Some of these results are doubtful; see the notes after them.", "values": {"filled_shells": {"Pr 5d": {"electrons_per_atom": 1.3, "centre_eV": -1.79, "lower_mark_eV": -2.4, "upper_mark_eV": -0.9}, "O 2p": {"electrons_per_atom": 5.0, "centre_eV": -1.22, "lower_mark_eV": -2.2, "upper_mark_eV": -0.4}}, "shares_within_0.3_eV_of_the_valence_band_top_percent": {"O 2p": 94, "Pr 5d": 1, "the rest": 5}, "shares_within_0.3_eV_of_the_conduction_band_bottom_percent": {"O 2p": 3, "the rest": 97}, "shares_of_the_highest_filled_state_percent": {"O 2p": 95, "the rest": 5}, "shares_of_the_lowest_empty_state_percent": {"the rest": 99}}, "structure": {"origin_choice": 2, "cell": {"a": 4.784, "c": 11.135}, "sites": [["Na", "4a", 0, 0.75, 0.125], ["Pr", "4b", 0, 0.25, 0.375], ["O", "8e", 0, 0.25, 0.156]], "relaxed_in": "r²SCAN", "starting_structure": "a calculated one from the Materials Project"}, "ground_state": {"method": "r²SCAN", "program": "our DFT code", "energy_above_hull_meV_per_atom": 0, "magnetic_order_without_4f_moments": "none"}, "notes_on_the_results": {"notes": ["The rest of the states lies in shells that aren't named, such as most elements' outer s, or in no orbital, as between the atoms. At the conduction-band bottom it is so large that the named shells are a poor description. Most metals' empty p shells aren't projected on, so their neighbours' counts and shares take in part of that weight.", "The remaining notes are on the crystal's structure and ground state.", "Learned potentials relaxed some other structures of this formula and put them higher, and DFT didn't calculate them, so one may still be lower."]}, "run_times": {"this_property": ["Our DFT code, r²SCAN single point with density of states (8 atoms, 6×6×6 k-mesh, 13×13×13 k-mesh for the density of states): 9 s on 16 vCPUs (AMD EPYC)."]}}